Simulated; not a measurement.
{"formula": "AlN", "crystal": "AlN", "space_group": "P6_3mc", "property": "how much a point defect lowers the lattice thermal conductivity", "of": {"defect": "Ag on Al's site", "site": "2b (0.3333, 0.6667, 0.0017)", "charge": 1, "unpaired_electrons": 3, "guest's_distance_from_that_site_in_r²SCAN_Å": 0.02, "masses_amu": {"Ag": 107.9, "Al": 27.0}, "1e20_per_cm3_as_percent_of_the_atoms": 0.1}, "series": ["Defects on Al's site in AlN, at a charge of +1, as scatterers of heat", "Ag on Al's site in AlN, at each charge, as a scatterer of heat", "Ag on Al's site in different crystals, at a charge of +1, as a scatterer of heat"], "method": {"programs": "VASP 6.6.1 for the forces, phono3py 4.13 for three-phonon scattering and the Boltzmann equation, FourPhonon 1.3 for four-phonon scattering, and our own scripts for the sum over the three lowest branches, isotope scattering (by Tamura's formula), relaxations, force constants and T-matrix", "steps": ["The defect's spin and starting structure were taken from a separate search of ours in VASP, among several structures. By that search's energies in r²SCAN, set against HSE06's band edges, this is its stable charge for Fermi levels from 0 to 1.26 eV above the valence-band top, in a gap of 5.6 eV.", "It was relaxed in r²SCAN in supercells of 72 and 192 sites, and from r²SCAN's structure in HSE06 and in PBEsol in 72, each at that method's own lattice constants, in a uniform background charge, with its spin held. Since one k-point can distort a defect in the small supercell, r²SCAN relaxed it there with 3 symmetric ones, and the force that one alone then leaves was taken out of the other two methods' relaxations. Its distances and stretching constants are given for the large supercell in r²SCAN, and for the small one in the other two. ", "In each of those, force constants were calculated for the guest and its first neighbours, and for any far-moved or spin-bearing atoms and their neighbours, by moves of ±0.02 Å, with symmetry used for equivalent atoms. In r²SCAN's small supercell that was done for the nearest 18 atoms, out to about the second neighbours, and every method takes the outer ones' part from there. HSE06 and PBEsol take the change from the small supercell to the large one from r²SCAN. Further out, to about 9 Å, the change in the force constants comes from the defect's strain and the pure crystal's third-order constants.", "Each phonon's rate of scattering is the T-matrix's, which holds to all orders for one defect in an endless crystal (after Mingo and others, 2010). It's averaged over the defect's orientations, multiplied by the concentration, and added to the phonon's other rates. A rate that is given for a frequency is a weighted mean over the phonons within about 12% of it, each scaled to it as the fourth power (or within about 20% and as the square, for the pure crystal's). So near a sharp resonance it can be far from the rate at that very frequency. Mass and bonds interfere, so their separate parts don't add up to the whole. A resonance here is a frequency at which one scattering channel's phase shift rises through an odd multiple of π/2, where that channel scatters as strongly as it can. It may be sharp or very broad, and is counted only if the shift goes on by at least 0.1π before it falls back. The shifts are found with the crystal's spectrum smoothed over about 0.2% of its highest frequency, so a resonance that needs a sharper feature of that spectrum, such as a flat band's edge, isn't counted. In 200 tests on coarser grids of frequencies and wavevectors, 96% gave the same result within 3%. In the others the lowest resonance moved by up to 60%, or was found on only one grid.", "The pure crystal was relaxed in each method, at 0 K and with no thermal expansion. HSE06's was relaxed in r²SCAN with the hybrid's change in the forces and stress added, as found in a supercell of 72 atoms.", "Its harmonic force constants come from moving each atom by ±0.02 Å, in r²SCAN in a supercell of 192 atoms. HSE06's and PBEsol's are those, plus the method's own difference from r²SCAN in 72 atoms. Each supercell has one k-point, away from Γ, and a cutoff of 420 eV. The dipoles' long-range part has VASP's Born charges in PBEsol, and the electronic permittivity in r²SCAN from our DFT code. It's multiplied by 1.01 in HSE06 and 0.92 in PBEsol, as fitted to their distant force constants.", "Its third- and fourth-order constants were fitted to the forces in small, randomly shaken supercells, in r²SCAN and in PBEsol. HSE06 has no fit of its own. It takes r²SCAN's, with the third order multiplied by 0.99, the ratio of the two methods' cubic forces in one shaken supercell.", "The conductivity is the lattice's alone, with three-phonon, four-phonon and natural isotope scattering, and is a mean over directions unless one is named. Relaxation times were summed over a mesh of 10,625 wavevectors, except in the three lowest branches, which our own script summed over 6,000 distinct ones that crowd towards Γ. There the three- and four-phonon rates are interpolated, with the three-phonon ones near Γ calculated on meshes two and four times as fine. For longer waves than were calculated, both are taken to fall as the square of the frequency. What the full solution of the Boltzmann equation adds to the relaxation times' result was taken from a mesh of 2,025 wavevectors, and the tunnelling between branches was added."], "known_error": "This method missed our pass mark against measurements at 300 K. For 11 impurities that give few free carriers, r²SCAN's added thermal resistivity is typically off by a factor of 1.6, either way, where the mark was 1.5. The worst three are off by 2.5 to 3, and the conductivity itself typically by 22%. Of 21 pairs of their samples that differ clearly, 15 are in the right order. A twelfth impurity gave no result. It's much worse for dopants that give free carriers. For five in Si, 3C-SiC and GaN, the measured added resistivity is typically four times r²SCAN's, and can be far more, probably because the carriers' own scattering is left out. So these values aren't those of a crystal with that many free carriers. The change in the force constants is cut off beyond the nearest atoms, in every method alike. Against r²SCAN's own forces for a frozen sound wave, on ten dopants, that put the bonds' part of the scattering off by about 10% in the middle of the acoustic band, and by a typical factor of 1.5 (2.7 at worst) at the lowest frequencies tested, either way. Against published calculations of 12 defects, r²SCAN's added resistivity is within 40% for nine. For three shallow dopants it's about two to four times smaller than theirs, which we haven't explained."}, "results": {"r²SCAN": {"mean_conductivity_at_300_K_without_free_carriers_W_per_m_K": {"pure": 339, "1e17 per cm³": 336, "1e18 per cm³": 319, "1e19 per cm³": 253, "1e20 per cm³": 117, "1e21 per cm³": 32.5}, "defects_per_cm3_that_lower_it_by": {"a tenth": 2.1e+18, "half": 4.3e+19}, "with_1e20_defects_per_cm3": {"fall_at_300_K_percent": 65, "added_thermal_resistivity_at_300_K_m_K_per_kW": 5.6, "conductivity_at_300_K_with_part_of_the_scattering_W_per_m_K": {"the change of mass alone": 143, "the change of the bonds alone": 167}, "other_conductivities_W_per_m_K": {"across c, at 300 K": {"pure": 347, "with_defects": 116}, "along c, at 300 K": {"pure": 324, "with_defects": 121}, "at 200 K": {"pure": 724, "with_defects": 152}, "at 400 K": {"pure": 219, "with_defects": 96.7}, "at 600 K": {"pure": 129, "with_defects": 71.8}, "with boundaries that limit free paths to 20 nm, at 300 K": {"pure": 36.8, "with_defects": 27.7}, "with boundaries that limit free paths to 100 nm, at 300 K": {"pure": 103, "with_defects": 55.0}, "with boundaries that limit free paths to 1000 nm, at 300 K": {"pure": 227, "with_defects": 82.0}}, "below_which_half_of_the_heat_is_carried_by_relaxation_times_at_300_K": {"frequency_THz": {"pure": 5.4}, "free_path_nm": {"pure": 280}}, "mean_scattering_rates_of_phonons_at_300_K_per_ns": {"2 THz": {"by_the_defects": 4.1, "by_their_mass_alone": 1.4, "by_their_bonds_alone": 0.58, "in_the_pure_crystal": 3.2}, "3 THz": {"by_the_defects": 270, "by_their_mass_alone": 11, "by_their_bonds_alone": 3.5, "in_the_pure_crystal": 7.0}, "4 THz": {"by_the_defects": 170, "by_their_mass_alone": 90, "by_their_bonds_alone": 16, "in_the_pure_crystal": 13}, "6 THz": {"by_the_defects": 62, "by_their_mass_alone": 170, "by_their_bonds_alone": 200, "in_the_pure_crystal": 32}, "8 THz": {"by_the_defects": 100, "by_their_mass_alone": 59, "by_their_bonds_alone": 110, "in_the_pure_crystal": 63}, "12 THz": {"by_the_defects": 150, "by_their_mass_alone": 67, "by_their_bonds_alone": 110, "in_the_pure_crystal": 150}}}, "lowest_resonance": {"frequency_THz": 3.3}, "the_guest's_neighbours": [{"to": "4 N", "distance_Å": 2.12, "stretching_constant_eV_per_Å2": 5.2}], "Al's_neighbours_in_the_pure_crystal": [{"to": "3 N", "distance_Å": 1.89, "stretching_constant_eV_per_Å2": 9.0}, {"to": "1 N", "distance_Å": 1.9, "stretching_constant_eV_per_Å2": 8.2}], "principal_stiffnesses_against_moving_that_atom_alone_eV_per_Å2": {"Ag": [10.3, 10.5, 10.5], "Al in the pure crystal": [20.8, 23.0, 23.0]}}, "HSE06": {"mean_conductivity_at_300_K_without_free_carriers_W_per_m_K": {"pure": 334, "1e17 per cm³": 332, "1e18 per cm³": 315, "1e19 per cm³": 249, "1e20 per cm³": 115, "1e21 per cm³": 32.1}, "defects_per_cm3_that_lower_it_by": {"a tenth": 2.2e+18, "half": 4.3e+19}, "with_1e20_defects_per_cm3": {"fall_at_300_K_percent": 66, "added_thermal_resistivity_at_300_K_m_K_per_kW": 5.7, "conductivity_at_300_K_with_part_of_the_scattering_W_per_m_K": {"the change of mass alone": 142, "the change of the bonds alone": 165}, "other_conductivities_W_per_m_K": {"across c, at 300 K": {"pure": 342, "with_defects": 113}, "along c, at 300 K": {"pure": 320, "with_defects": 119}, "at 200 K": {"pure": 712, "with_defects": 148}, "at 400 K": {"pure": 216, "with_defects": 95.1}, "at 600 K": {"pure": 127, "with_defects": 70.7}, "with boundaries that limit free paths to 20 nm, at 300 K": {"pure": 36.8, "with_defects": 27.6}, "with boundaries that limit free paths to 100 nm, at 300 K": {"pure": 102, "with_defects": 53.9}, "with boundaries that limit free paths to 1000 nm, at 300 K": {"pure": 224, "with_defects": 79.9}}, "below_which_half_of_the_heat_is_carried_by_relaxation_times_at_300_K": {"frequency_THz": {"pure": 5.3}, "free_path_nm": {"pure": 280}}, "mean_scattering_rates_of_phonons_at_300_K_per_ns": {"2 THz": {"by_the_defects": 4.1, "by_their_mass_alone": 1.4, "by_their_bonds_alone": 0.59, "in_the_pure_crystal": 3.3}, "3 THz": {"by_the_defects": 230, "by_their_mass_alone": 12, "by_their_bonds_alone": 3.6, "in_the_pure_crystal": 7.1}, "4 THz": {"by_the_defects": 180, "by_their_mass_alone": 94, "by_their_bonds_alone": 15, "in_the_pure_crystal": 14}, "6 THz": {"by_the_defects": 64, "by_their_mass_alone": 160, "by_their_bonds_alone": 200, "in_the_pure_crystal": 32}, "8 THz": {"by_the_defects": 110, "by_their_mass_alone": 60, "by_their_bonds_alone": 110, "in_the_pure_crystal": 65}, "12 THz": {"by_the_defects": 150, "by_their_mass_alone": 67, "by_their_bonds_alone": 130, "in_the_pure_crystal": 150}}}, "lowest_resonance": {"frequency_THz": 3.4}, "the_guest's_neighbours": [{"to": "4 N", "distance_Å": 2.12, "stretching_constant_eV_per_Å2": 5.1}], "Al's_neighbours_in_the_pure_crystal": [{"to": "3 N", "distance_Å": 1.89, "stretching_constant_eV_per_Å2": 8.8}, {"to": "1 N", "distance_Å": 1.9, "stretching_constant_eV_per_Å2": 7.9}], "principal_stiffnesses_against_moving_that_atom_alone_eV_per_Å2": {"Ag": [10.2, 10.3, 10.3], "Al in the pure crystal": [20.6, 22.8, 22.8]}}, "PBEsol": {"mean_conductivity_at_300_K_without_free_carriers_W_per_m_K": {"pure": 308, "1e17 per cm³": 306, "1e18 per cm³": 291, "1e19 per cm³": 232, "1e20 per cm³": 110, "1e21 per cm³": 30.3}, "defects_per_cm3_that_lower_it_by": {"a tenth": 2.2e+18, "half": 4.5e+19}, "with_1e20_defects_per_cm3": {"fall_at_300_K_percent": 64, "added_thermal_resistivity_at_300_K_m_K_per_kW": 5.9, "conductivity_at_300_K_with_part_of_the_scattering_W_per_m_K": {"the change of mass alone": 132, "the change of the bonds alone": 156}, "other_conductivities_W_per_m_K": {"across c, at 300 K": {"pure": 314, "with_defects": 107}, "along c, at 300 K": {"pure": 297, "with_defects": 114}, "at 200 K": {"pure": 644, "with_defects": 140}, "at 400 K": {"pure": 201, "with_defects": 90.4}, "at 600 K": {"pure": 118, "with_defects": 66.9}, "with boundaries that limit free paths to 20 nm, at 300 K": {"pure": 35.5, "with_defects": 27.0}, "with boundaries that limit free paths to 100 nm, at 300 K": {"pure": 97.6, "with_defects": 53.3}, "with boundaries that limit free paths to 1000 nm, at 300 K": {"pure": 211, "with_defects": 79.4}}, "below_which_half_of_the_heat_is_carried_by_relaxation_times_at_300_K": {"frequency_THz": {"pure": 5.2}, "free_path_nm": {"pure": 260}}, "mean_scattering_rates_of_phonons_at_300_K_per_ns": {"2 THz": {"by_the_defects": 5.9, "by_their_mass_alone": 1.7, "by_their_bonds_alone": 0.69, "in_the_pure_crystal": 3.7}, "3 THz": {"by_the_defects": 560, "by_their_mass_alone": 15, "by_their_bonds_alone": 4.2, "in_the_pure_crystal": 7.8}, "4 THz": {"by_the_defects": 99, "by_their_mass_alone": 130, "by_their_bonds_alone": 21, "in_the_pure_crystal": 15}, "6 THz": {"by_the_defects": 66, "by_their_mass_alone": 120, "by_their_bonds_alone": 160, "in_the_pure_crystal": 36}, "8 THz": {"by_the_defects": 110, "by_their_mass_alone": 65, "by_their_bonds_alone": 110, "in_the_pure_crystal": 70}, "12 THz": {"by_the_defects": 150, "by_their_mass_alone": 63, "by_their_bonds_alone": 94, "in_the_pure_crystal": 180}}}, "lowest_resonance": {"frequency_THz": 3.1}, "the_guest's_neighbours": [{"to": "3 N", "distance_Å": 2.1, "stretching_constant_eV_per_Å2": 6.0}, {"to": "1 N", "distance_Å": 2.12, "stretching_constant_eV_per_Å2": 5.3}], "Al's_neighbours_in_the_pure_crystal": [{"to": "3 N", "distance_Å": 1.89, "stretching_constant_eV_per_Å2": 8.8}, {"to": "1 N", "distance_Å": 1.9, "stretching_constant_eV_per_Å2": 7.9}], "principal_stiffnesses_against_moving_that_atom_alone_eV_per_Å2": {"Ag": [10.2, 10.7, 10.7], "Al in the pure crystal": [19.6, 21.8, 21.8]}}}, "agreement": "At 300 K, 1e20 of these defects per cm³ lower the mean conductivity by 65% in r²SCAN, 66% in HSE06 and 64% in PBEsol. So the methods agree closely on the added resistivity, whose largest value is 1.05 times the smallest. Beside that of the Al that it replaces, the guest's mean stiffness is 53% lower in r²SCAN, 54% lower in HSE06 and 50% lower in PBEsol. In every method the changes of mass and of the bonds scatter about equally. The lowest resonance is at 3.3 THz in r²SCAN, 3.4 THz in HSE06 and 3.1 THz in PBEsol.", "structure": {"host": {"cell_in_Å": {"r²SCAN": {"a": 3.105, "c": 4.976}, "HSE06": {"a": 3.104, "c": 4.975}, "PBEsol": {"a": 3.113, "c": 4.982}}, "sites_in_r²SCAN": [["Al", "2b", 0.3333, 0.6667, 0.0017], ["N", "2b", 0.3333, 0.6667, 0.3833]], "starting_structure": "a measured one from the Crystallography Open Database"}, "the_guest's_place_in_r²SCAN_as_fractions_of_the_cell": [0.331, 0.665, 0.999], "nearby_atoms_in_r²SCAN_in_Å_from_the_guest_with_x_along_a_and_y_in_the_plane_of_a_and_b": [["Ag", 0.0, 0.0, 0.0], ["N", 1.75, -1.0, -0.66], ["N", 0.01, 2.02, -0.66], ["N", -1.75, -1.01, -0.66], ["N", 0.0, 0.0, 2.13], ["N", 0.0, 0.0, -3.04], ["Al", 1.58, -0.91, -2.54], ["Al", 0.01, 1.82, -2.54], ["Al", -1.57, -0.91, -2.55], ["Al", 1.6, -0.92, 2.55], ["Al", 0.01, 1.85, 2.55], ["Al", -1.59, -0.92, 2.55], ["Al", -1.59, 2.73, 0.03], ["Al", 1.57, -2.74, 0.03], ["Al", -3.16, 0.02, 0.03], ["Al", -1.56, -2.75, 0.03], ["Al", 3.17, 0.03, 0.03], ["Al", 1.6, 2.73, 0.03]]}, "notes": {"on all the methods": ["These values are for this defect alone, spread at random, with no clusters or precipitates. The higher concentrations may be far more than the crystal can dissolve.", "A charged defect comes with free carriers or with other defects that balance its charge, and their own scattering is left out, as is any heat that carriers conduct. For a shallow dopant, the free carriers can scatter more than the dopant does.", "The charge's pull on the ions is included only within the supercell. In 16 tests in r²SCAN, carrying it on to 11 Å by Coulomb's law typically raised the added resistivity by about 10% (from −4 to +21%), so it's probably a little low here, unless other charges screen that pull. The rates at the lowest frequencies typically rose by half, and at most nearly threefold, while some others fell. In 56 more tests it moved the lowest resonance by over 10% in about a tenth, and at most by a factor of two.", "Scattering by the defect's spin, or by its hopping between equivalent distortions, is left out.", "Spin–orbit coupling is left out.", "In r²SCAN, the added resistivity at 1e20 per cm³ changes by 1.9% without the finest mesh of wavevectors, by relaxation times, and by 3.5% if the second neighbours' own force constants come from the strain alone.", "In the small supercell, one k-point leaves a force of up to 0.15 eV/Å in r²SCAN on the structure that was relaxed with several. So the defect feels its periodic images strongly there, and the other methods' differences from r²SCAN are less sure.", "The pure crystal's own force constants and scattering rates were calculated once beforehand, in 203 core-hours, which the runs below leave out.", "VASP prints its BRMIX warning once in a charged cell's first, rough run, since that starts from neutral atoms' density. That one is harmless."], "on PBEsol": ["Left free, it lost some of the symmetry of r²SCAN's structure in the small supercell, but gained under 1 meV by that. The single k-point lacks that symmetry too and is the likely cause, so it was relaxed again with the symmetry held, and that is the structure used."]}, "run_times": ["r²SCAN relaxation in VASP, 3 runs (72 to 192 atoms): 554 to 1,852 s each on 32 vCPUs (AMD EPYC, Intel Xeon).", "r²SCAN relaxation in VASP (72 atoms): 128 s on 16 vCPUs (Intel Xeon).", "r²SCAN force constants in VASP, 2 runs (72 atoms): 891 to 1,979 s each on 16 vCPUs (Intel Xeon).", "the change in the force constants, and the supercell's stability, 4 runs: 2 s each on 4 vCPUs (AMD EPYC).", "r²SCAN force constants in VASP, 3 runs (192 atoms): 1,796 to 2,108 s each on 32 vCPUs (AMD EPYC, Intel Xeon).", "the T-matrix, and the Boltzmann equation in phono3py, 3 runs: 198 to 294 s each on 16 vCPUs (AMD EPYC, Intel Xeon).", "the scattering's phase shifts, for any resonances, 3 runs: 65 to 133 s each on 16 vCPUs (AMD EPYC).", "HSE06 relaxation in VASP (72 atoms): 623 s on 16 vCPUs (AMD EPYC).", "HSE06 single point, with the orbitals' phases, in VASP (72 atoms): 348 s on 16 vCPUs (Intel Xeon).", "HSE06 force constants in VASP, 2 runs (72 atoms): 1,249 to 2,549 s each on 16 vCPUs (Intel Xeon).", "PBEsol relaxation in VASP, 2 runs (72 atoms): 146 to 173 s each on 16 vCPUs (AMD EPYC, Intel Xeon).", "PBEsol force constants in VASP (72 atoms): 679 s on 16 vCPUs (AMD EPYC)."]}